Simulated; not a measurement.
{"formula": "Rh", "space_group": "Fm-3m", "property": "the elastic constants, and the bulk, shear and Young's moduli", "method": {"name": "small strains, starting from the crystal as relaxed in OFR2", "program": "VASP 6.6.1", "run_in": "OFR2", "as_run": ["VASP strained the relaxed crystal, in OFR2."], "in_general": "The cell is strained slightly along each independent direction, its atoms are relaxed, and the elastic constants are read from the stresses, in the ground state's own method and magnetic order. The moduli are Hill's means for a dense polycrystal at 0 K. They say how a perfect crystal gives at first, and nothing of when it yields or breaks. Our DFT code, VASP or ABINIT gives the forces and stresses, and our own scripts fit the constants to them. Outside our DFT code they also relax the atoms, and they correct VASP's stress for its cutoff."}, "notes": ["VASP strained the relaxed crystal, in OFR2."], "values": {"bulk_modulus_in_GPa": 292, "shear_modulus_in_GPa": 168, "Young's_modulus_in_GPa": 423}, "structure": {"cell": {"a": 3.786}, "sites": [["Rh", "4a", 0, 0, 0]], "relaxed_in": "OFR2", "starting_structure": "a measured one from the Crystallography Open Database"}, "notes_on_the_results": {"notes": ["Elastic constants in GPa (atoms relaxed under strains of about 2%): C₁₁ = 461, C₁₂ = 208, C₄₄ = 203.", "A polycrystal, by Hill's mean: bulk modulus 292 GPa, shear modulus 168 GPa, Young's modulus 423 GPa, Poisson's ratio 0.26."]}, "run_times": {"this_calculation": ["The learned potential PET-OMat, finite-difference Hessian to precondition DFT's relaxation, 2 runs (1 atom): 2 s each on 4 vCPUs (AMD EPYC).", "VASP, OFR2 relaxation in a fixed cell for the elastic constants, 2 runs (1 atom, 30×30×30 k-mesh, 1 step): 1.9 to 3.2 min each on 16 vCPUs.", "Together these used 81 vCPU-minutes."]}}